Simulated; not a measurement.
{"formula": "Mg6IrAg5", "space_group": "Immm", "property": "Mössbauer parameters", "of": {"nucleus": "193Ir"}, "method": {"name": "r²SCAN", "program": "dft", "known_error": "These runs use's own PAW data, which differ from the ground state's."}, "notes": ["Spin–orbit coupling is left out, which can move the gradients at and beside Ir. In our tests it moved some heavy elements' by next to nothing, and Bi's in Bi₂Se₃ by over half."], "structure": {"cell": {"a": 4.624, "b": 6.481, "c": 13.923}, "sites": [["Mg", "4g", 0, 0.2322, 0], ["Mg", "8l", 0, 0.2582, 0.3408], ["Ir", "2b", 0, 0.5, 0.5], ["Ag", "2c", 0.5, 0.5, 0], ["Ag", "4i", 0, 0, 0.1726], ["Ag", "4j", 0.5, 0, 0.3309]], "relaxed_in": "r²SCAN", "starting_structure": "a calculated one from the Alexandria database"}, "values": {"sites": {"Ir": {"isomer_shift_mm_per_s": 0.14, "quadrupole_splitting_mm_per_s": 0.42, "Vzz_1e21_V_per_m2": 2.66, "asymmetry": 0.3, "Vzz_axis": "along a"}}}, "ground_state": {"method": "r²SCAN", "program": "dft", "energy_above_hull_meV_per_atom": 5, "magnetic_order": "none"}, "notes_on_the_results": {"notes": ["The parameters are for atoms at rest. Velocities are for the γ ray of 73 keV. The splitting has the sign of eQVzz, for the ground level's tabulated quadrupole moment Q of +751 mb (Stone, IAEA, INDC(NDS)-0833, 2021).", "At Ir, a coarser mesh of k-points changes the quadrupole splitting by 0.08 mm/s.", "By Löwdin's projections in the DFT code, Ir's d orbitals hold 8.77 electrons, and dxy + dx²−y² − (dxz + dyz)/2 − dz² is −0.03, with z along the axis of Vzz. These counts move charge from anions to cations, so they compare only between sites with like neighbours, and to about 0.03 electron. A positive imbalance makes Vzz more positive, but uneven p orbitals, which aren't counted, often outweigh it.", "The isomer shift is against Ir metal, from the density at the nucleus by a straight line that is fitted to the measured shifts of 7 sites. So few sites make the known error itself unsure, and five of them are complex ions, which we calculated in salts of our own choice."]}, "run_times": {"this_property": ["r²SCAN single point with electric field gradients (12 atoms, 960 k-points): 83 s on 4 vCPUs (Intel Xeon).", "r²SCAN single point with electric field gradients on a coarser k-mesh as a check (12 atoms, 480 k-points): 96 s on 4 vCPUs (Intel Xeon).", "r²SCAN single point (12 atoms, 480 k-points): 11 s on 16 vCPUs (AMD EPYC).", "Together these used 15 vCPU-minutes."]}}